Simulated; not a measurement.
{"formula": "Nb2VGa2", "space_group": "P4/mbm", "property": "orbital make-up of the electronic states", "method": {"name": "r²SCAN, with Löwdin's projections of the states", "program": "our DFT code", "known_error": "In our tests on 61 crystals, our DFT code and VASP agreed within 0.05 eV on a centre and 1 point on a share nine times in ten, but another choice of orbitals often changes a share by 10 to 60% of itself, and typically moves a centre by 0.1 eV, or by 0.3 for an early metal's d and 0.7 for a metal's p."}, "notes": ["Our DFT code projects the states on free atoms' orbitals, made orthogonal by Löwdin's method, and our own script averages over energy, so counts and shares are approximate.", "A shell's centre is the mean energy of the middle 80% of its filled states, over all its element's atoms, and its marks are the means around their 10% and 90% points. Its count includes its share of the bonds, so a formally empty shell has one too.", "Energies are from the Fermi level, and states are counted down to −17 eV. A shell may have gaps between its marks, so its centre is a mean and needn't be a level. Weight in a distant band can pull a mark far out, and the centre too.", "Densities of states are of both spins, and are converged to about 5%, except beside narrow peaks and in dips. Those at the Fermi level are averaged over about 0.1 eV, so beside a steep edge they take in its tail.", "The rest of the states lies in shells that aren't named, such as most elements' outer s, or in no orbital, as between the atoms. Most metals' empty p shells aren't projected on, so their neighbours' counts and shares take in part of that weight.", "The remaining notes are on the crystal's structure and ground state.", "r²SCAN can give a metal moments that are too large, or that the real one lacks, and can choose the wrong order."], "caution": "The crystal's structure or ground state is in some doubt; see the notes after the results.", "structure": {"cell": {"a": 6.699, "c": 3.562}, "sites": [["Nb", "4g", 0.174, 0.674, 0], ["V", "2b", 0, 0, 0.5], ["Ga", "4h", 0.3708, 0.8708, 0.5]], "relaxed_in": "r²SCAN", "starting_structure": "a calculated one from the Alexandria database"}, "values": {"filled_shells": {"Nb 4d": {"electrons_per_atom": 4.4, "centre_eV": -1.92, "lower_mark_eV": -5.3, "upper_mark_eV": -0.5}, "V 3d": {"electrons_per_atom": 3.8, "centre_eV": -1.18, "lower_mark_eV": -3.0, "upper_mark_eV": -0.3}, "Ga 4s": {"electrons_per_atom": 1.0, "centre_eV": -7.08, "lower_mark_eV": -9.0, "upper_mark_eV": -3.9}, "Ga 4p": {"electrons_per_atom": 2.3, "centre_eV": -2.8, "lower_mark_eV": -6.3, "upper_mark_eV": -1.2}}, "states_at_the_fermi_level_per_eV_per_atom": 0.44, "mean_states_per_eV_per_atom_in_ranges_from_the_fermi_level": {"−1.5 to 0 eV": 0.97, "−0.3 to 0 eV": 0.62, "0 to 0.3 eV": 0.39, "0 to 1.5 eV": 0.58}, "shares_at_the_fermi_level_percent": {"Nb 4d": 52, "V 3d": 36, "Ga 4p": 7, "the rest": 4}, "states_at_the_fermi_level_per_eV_per_atom_of_its_element": {"Nb 4d": 0.58, "V 3d": 0.8, "Ga 4s": 0.004, "Ga 4p": 0.076}}, "ground_state": {"method": "r²SCAN", "program": "our DFT code", "energy_above_hull_meV_per_atom": 51, "magnetic_order": "ferromagnetic", "kind_of_order_is_decided_in_this_method": false}, "notes_on_the_results": {"notes": ["Within 1.5 eV of the Fermi level the density of states, per eV and atom and averaged over about 0.1 eV, is highest (1.26) at −1.35 eV. It stays above half of that from −2.58 to −0.18 eV, which reaches beyond those 1.5 eV. Within 1.5 eV of the Fermi level it is lowest (0.25) at +0.40 eV.", "The remaining notes are on the crystal's structure and ground state.", "The magnetic order is undecided, since the lowest states are too close to rank with confidence."]}, "run_times": {"this_property": ["Our DFT code, r²SCAN single point with density of states (10 atoms, 360 k-points, 1,800-point k-mesh for the density of states, spin-polarised): 64 s on 16 vCPUs (AMD EPYC)."]}}